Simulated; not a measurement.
{"formula": "YCrO4", "space_group": "I4_122", "property": "the thermal expansion, the Grüneisen parameter, and the volume and bulk modulus when warm", "method": {"name": "quasi-harmonic phonons, starting from the crystal as relaxed in r²SCAN+U (U = 1 eV on Cr)", "program": "The DFT code; the learned potential PET-OMat", "settings": {"functional": "PBEsol", "axes": false}, "run_in": "PBEsol", "by_quantity": ["bulk modulus: PBEsol, Reuss's bound at 300 K, on the crystal relaxed again in that", "Grüneisen parameter: PBEsol, quasi-harmonic to first order, at 300 K, on the crystal relaxed again in that", "heat capacity: PBEsol, quasi-harmonic to first order, at constant pressure, with the electrons' part, if any, at 300 K, on the crystal relaxed again in that", "linear thermal expansion: PBEsol, quasi-harmonic to first order, at 300 K, on the crystal relaxed again in that; a mean over directions", "mean linear thermal expansion: PBEsol, quasi-harmonic to first order, on the crystal relaxed again in that; a mean over directions"], "in_general": "Phonons at a few wavevectors are calculated with the crystal pulled and pushed, after relaxing it in the chosen functional. Grüneisen's relation gives the expansion, at the volume of 0 K. Further anharmonicity and magnetic disorder are left out. For 50 simple crystals at 300 K, PBEsol and r²SCAN were typically 5–10% off measurement, and one time in ten a quarter off (Adachi, 2009; Corruccini and Gniewek, 1961; others). The DFT code gives the forces and stresses. Our own scripts take the compliance and the phonons by finite differences, and sum over the modes. Learned potentials, on structures that they relaxed, usually guide the choice of wavevectors and swelling.", "caveats": ["Learned potentials only chose its wavevectors and screened its stability.", "This first-order formula was chosen here over the full quasi-harmonic one because it matched measured expansions better, and this crystal may have been among those compared."]}, "caution": "Some of these results are doubtful; see the notes after them.", "values": {"mean_linear_thermal_expansion_at_300_K_by_PBEsol_in_10⁻⁶/K": 3.9, "mean_linear_thermal_expansion_from_300_to_1000_K_by_PBEsol_in_10⁻⁶/K": 5.0, "mean_Grüneisen_parameter_at_300_K_by_PBEsol": 0.62, "thermal_pressure_coefficient_at_300_K_by_PBEsol_in_MPa/K": 1.54, "Reuss_bulk_modulus_at_300_K_by_PBEsol_in_GPa": "128.9 (and 133.6 at 0 K without vibrations)", "heat_capacity_at_constant_pressure_at_300_K_by_PBEsol_in_J/(K·mol_of_atoms)": 19.6, "volume_at_300_K_with_vibrations_by_PBEsol_in_Å³_per_atom": "13.07 (and 12.97 without them)", "mean_linear_thermal_expansion_at_300_K_in_the_full_quasi-harmonic_approximation_by_PBEsol_in_10⁻⁶/K": 4.1, "share_of_the_positive_part_of_the_expansion_at_300_K_that_modes_with_a_negative_Grüneisen_parameter_cancel_by_PBEsol_in_%": 29}, "structure": {"cell": {"a": 7.114, "c": 6.245}, "sites": [["Y", "4a", 0, 0, 0], ["Cr", "4b", 0, 0, 0.5], ["O", "16g", 0.0049, 0.6829, 0.9237]], "relaxed_in": "r²SCAN+U (U = 1 eV on Cr)", "starting_structure": "a measured one from the Crystallography Open Database"}, "notes_on_the_results": {"notes": ["Thermal expansion, quasi-harmonic to first order, in the DFT code with PBEsol, after relaxing the crystal again in that method, to 12.97 Å³ per atom and space group I4_1/amd. There it has lost its gap, so these are the phonons of another electronic state. Its largest moment there is 0.72 μB, where r²SCAN+U gave 0.80. The phonons are frozen waves at 3 special wavevectors, in supercells of up to 48 atoms, with the crystal pulled and pushed by up to 0.8%. As a check, a set that samples the zone more coarsely (2 special wavevectors, in supercells of up to 24 atoms) gives a mean coefficient of 4.0 × 10⁻⁶/K and a mean Grüneisen parameter of 0.63. Both sets were chosen by the learned potential PET-OMat, which gives 4.8 × 10⁻⁶/K for the mean coefficient, on a structure that the potential relaxed and DFT didn't.", "Structure in PBEsol: {\"group\": \"I4_1/amd\", \"origin\": 2, \"cell\": {\"a\": 7.087, \"c\": 6.199}, \"sites\": [[\"Y\", \"4a\", 0, 0.75, 0.125], [\"Cr\", \"4b\", 0, 0.25, 0.375], [\"O\", \"16h\", 0, 0.0666, 0.2006]]} Neighbours: Y has 8 O (4 at 2.29 and 4 at 2.40 Å) [distorted YO₈ triangular dodecahedron]. Cr has 4 O at 1.69 Å [CrO₄ tetrahedron, angles 100 to 114°]. O has 1 Cr at 1.69 Å and 2 Y at 2.29 and 2.40 Å. The shortest Y–Cr distance is 3.10 Å, Y–Y 3.87 Å and Cr–Cr 3.87 Å.", "At 300 K the mean linear coefficient is 3.9 × 10⁻⁶/K. The mean coefficient is 3.0 at 200 K, 4.5 at 400 K, 4.8 at 500 K, 5.2 at 700 K, 5.4 at 1000 K and 5.5 at 1300 K, and averages 5.0 from 300 to 1000 K. The modes and the stiffness are kept as at 0 K, so a real crystal's coefficient usually rises further when hot. At 100 K these wavevectors give 1.2, which may be far off, since they stand poorly for the lowest modes.", "At 300 K the coefficient is the mean Grüneisen parameter, 0.62, times the heat capacity, 2.48 J/(K cm³), over three times the bulk modulus, 130.0 GPa by Reuss's bound, all at the volume that zero-point motion gives at 0 K. The first two multiply to the thermal pressure coefficient, by which the pressure rises at fixed volume: 1.54 MPa/K. The full quasi-harmonic approximation, which lets the crystal soften as it swells and here, as a simplification, takes each frequency as a straight line in the strain, gives 4.1 × 10⁻⁶/K, which is no surer.", "The lowest third of the modes, at 143 cm⁻¹ on average and with 43% of their kinetic energy on O, have a Grüneisen parameter of 0.28, and add 0.7 × 10⁻⁶/K to the mean coefficient. For the middle third (274 cm⁻¹, 77% on O) those are 0.89 and 2.1, and for the highest (662 cm⁻¹, 80% on O) 0.88 and 1.1. In the coarser set of wavevectors the parameters differ from these by up to 0.05, and the frequencies by up to 1%.", "Modes with a negative Grüneisen parameter, which stiffen as the crystal swells, take 1.6 × 10⁻⁶/K from the mean coefficient, which is 29% of what the rest adds. In the coarser set that share is 29%. They lie at 128 cm⁻¹ on average, with 77% of their kinetic energy on O.", "Zero-point motion changes the static crystal's volume by +0.54%, and warming to 300 K by a further +0.18%, which makes 13.07 Å³ per atom. That takes the bulk modulus from the static crystal's 133.6 GPa to 128.9. The heat capacity at 300 K is 19.5 J/(K·mol of atoms) at constant volume, and 19.6 at constant pressure. Of each, 0.4 is the electrons'.", "The calculated modes' frequencies follow, in cm⁻¹ at the volume of 0 K, with each one's Grüneisen parameter under an even pressure in brackets. At q = (0, 0, 1/2), which stands for 25.0% of the zone: 2 × 80 (−0.12), 108 (−5.89), 2 × 109 (−0.02), 2 × 139 (−0.56), 175 (1.57), 184 (1.85), 190 (−1.22), 205 (1.53), 2 × 211 (2.80), 227 (1.09), 232 (−0.89), 2 × 260 (2.99), 273 (−0.30), 2 × 283 (1.17), 2 × 309 (0.03), 2 × 328 (−0.10), 332 (0.74), 390 (0.82), 391 (0.81), 444 (0.76), 704 (1.20), 738 (1.19), 2 × 781 (0.95), 782 (1.11), 2 × 823 (0.89), 927 (0.89). At q = (1/2, 0, 0), which stands for 50.0% of the zone: 41 (−3.18), 72 (0.16), 127 (1.08), 127 (−3.25), 141 (−0.03), 148 (3.01), 149 (2.89), 154 (0.14), 164 (−1.29), 173 (−0.03), 177 (1.07), 186 (0.96), 227 (1.83), 231 (−0.73), 244 (1.67), 247 (2.06), 250 (2.83), 261 (1.60), 272 (1.80), 280 (0.10), 288 (−0.27), 319 (0.01), 329 (0.14), 361 (0.14), 380 (0.58), 395 (0.70), 414 (0.85), 425 (0.84), 663 (1.30), 721 (1.06), 773 (0.98), 789 (1.00), 817 (0.98), 830 (0.88), 852 (0.97), 888 (0.94). At q = (1/2, 1/2, 1/2), which stands for 25.0% of the zone: 2 × 125 (−0.60), 2 × 131 (0.94), 2 × 138 (0.68), 2 × 147 (2.15), 2 × 173 (1.24), 2 × 195 (1.45), 2 × 237 (0.77), 2 × 245 (0.47), 2 × 254 (2.03), 2 × 268 (1.07), 2 × 314 (−0.18), 2 × 314 (−0.30), 2 × 378 (0.83), 2 × 425 (0.91), 2 × 693 (1.10), 2 × 775 (1.05), 2 × 802 (0.98), 2 × 893 (0.90). Here q is in the reciprocal axes of the conventional cell.", "In DFT the crystal is stable at the wavevectors that were calculated, near the volume that zero-point motion gives it, and hasn't been tested elsewhere. The electrons are smeared by 0.25 eV, which can hide an instability that comes from states near the Fermi level. The crystal is stable throughout the zone in the learned potential PET-OMat, on a structure that the potential relaxed and DFT didn't. Left out are defects, melting and other changes of phase, and any anharmonicity beyond the modes' shift with strain. The spins keep their order at 0 K, so what its loss does to the volume, which makes Invar and other magnets shrink, is left out too."], "on_the_method": {"caveats": ["The modes and the stiffness are kept as at 0 K, so a real crystal's coefficient usually rises further when hot. At 100 K these wavevectors give 1.2, which may be far off, since they stand poorly for the lowest modes."]}}, "run_times": {"this_calculation": ["PBEsol single point, 14 runs (12 atoms, spin-polarised): from 7 s (4×4×4 k-mesh) to 2.1 min (576 k-points) on 4 vCPUs (AMD EPYC), summing to 21 min.", "PBEsol single point, 40 runs (spin-polarised): from 41 s (24 atoms, 96 k-points) to 5.8 min (48 atoms, 4×4×4 k-mesh) on 16 vCPUs, summing to 96 min.", "PBEsol relaxation (12 atoms, 256 k-points, spin-polarised, 7 steps): 98 s on 16 vCPUs (AMD EPYC).", "The learned potential PET-OMat, relaxation, and quasi-harmonic phonons in supercells (12-atom unit cell): 62 s on 4 vCPUs (AMD EPYC).", "Together these used 28 vCPU-hours."]}}